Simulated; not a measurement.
{"material": "Mo(110) on ZrO₂(100) (polar orthorhombic hafnia structure)", "family": "metal films on oxides and halides", "design": {"metal": "Mo(110)", "substrate": "o-ZrO2(100)"}, "interface": "Mo(110) on ZrO₂(100) (polar orthorhombic hafnia structure)", "metal_structure": "bcc", "model": "A clean film on a clean face, at 0 K. It is strained to a common cell with at least six of its atoms to a layer, and never to a smaller one or a multiple of that, even where the two lattices match, so it usually meets the face at many different sites. The work of adhesion is the work to part them, or twice the metal's surface energy if that is less. The contact angle follows from it by the Young–Dupré equation.", "method": "r²SCAN+rVV10 with PAW at 450 eV, in the DFT code. The learned potential PET-MAD searched for the face's reconstruction and the film's placing, and DFT relaxed the lowest that it found, with the ceramic's lower half held and the film's outer layers rigid. There is no dipole correction. Each material's crystal and surface energy, and an insulator's band edges, were calculated once beforehand, and aren't among this design's timed runs.", "check_against_measurements": {"summary": "The work of adhesion was compared with published wetting, mostly read at second hand (Harding 1970, Ogino 1973, Li 1992, Gladkikh 2015, and others). Nearly all is of liquid drops, whose works were divided by 0.78, the median ratio of the liquids' measured tensions to the calculated surface energies. On 46 pairs, changes were 0.73 J/m² off, against 0.84 for predicting none, but changes of substrate alone were no better than predicting none, and Fe, Co and Ni on silica came out about 1 J/m² too low. So the least change is supported only for a change of metal. A single contact angle, fitted to all pairs, does better, at 0.60. Pairs that reacted in the laboratory were left out, though some are allowed here, such as Ti on MgO. The angle was not scored, and the height and the barrier are unchecked. Three pairs that were found later, on Y₂O₃ and BaTiO₃, were missed by 0.4 to 0.6 J/m², and leave those figures nearly as they are. Only 16 of the listed crystals were compared, so the rest are unchecked, as are films of Sb, Bi and compounds.", "properties": {"work of adhesion": {"bar": "missed, with an error in a change of 0.73 J/m² where at most 0.45 was allowed, and 73% of signs right where 80% were needed", "least_change_taken_as_resolved": "0.8 J/m²"}}, "failed": {"a work of adhesion's change between two substrates": "an error in a change of 0.68 J/m², against a bar of 0.45 and 0.60 for predicting no change"}}, "work_of_adhesion_J_per_m2": 2.21, "work_to_part_J_per_m2": 2.21, "work_to_part_before_sides_relax_J_per_m2": 3.07, "work_to_part_by_PET_MAD_J_per_m2": 1.73, "given_back_as_sides_relax_J_per_m2": {"film": 0.21, "ceramic": 0.65}, "contact_angle_degrees": 110, "metal_surface_energy_J_per_m2": 3.37, "ceramic_surface_energy_mean_of_both_faces_J_per_m2": 1.82, "first_layer_above_highest_ceramic_atom_angstrom": 1.48, "first_layer_to_nearest_ceramic_atom": {"Mo–O": {"least_angstrom": 2.1, "mean_angstrom": 2.2, "film_atoms": 11, "film_atoms_near_the_least": 11, "near_means_within_angstrom": 0.35}, "Mo–Zr": {"least_angstrom": 2.8, "mean_angstrom": 3.05, "film_atoms": 11, "film_atoms_near_the_least": 7, "near_means_within_angstrom": 0.35}}, "in_the_top_angstrom_of_a_cell_of_the_bare_face": "2 O and 1 Zr", "area_angstrom2": 77.2, "film_principal_strains": [0.0298, -0.0247], "angle_as_laid_between_film_shortest_in_plane_bond_and_face_shortest_repeat_degrees": 9.5, "k_mesh": [5, 2, 1], "electron_barrier_with_HSE06_edges_eV": 1.22, "ceramic_HSE06_gap_on_its_mesh_eV": 5.52, "barrier_range_over_the_middle_atoms_eV": 0.34, "barrier_definition": "The bulk's HSE06 conduction edge, lined up on the electrostatic potential at the slab's middle atoms, less the slab's r²SCAN+rVV10 Fermi level. The range is the span of those atoms' line-ups. That span is between single sites of a thin, relaxed slab, and isn't the mean's error. In 173 test designs the innermost atoms alone moved the mean by at most about 0.25 eV.", "bulk_HSE06_and_r2SCAN_edges_seconds_on_16_CPUs": 137, "crystals": ["ZrO₂ is indexed in Pca21, with a = 5.271 Å, b = 5.061 Å, c = 5.084 Å, as DFT relaxed it. It started from the Materials Project's entry mp-556605, which PET-MAD relaxed first."], "structure_relaxed_by_PET_MAD": {"cell_angstrom": [[0.0, 5.084, 0.0], [-15.184, 0.0, 0.0], [0.0, 0.0, 29.302]], "elements": ["O", "O", "O", "O", "O", "O", "Zr", "Zr", "Zr", "Zr", "Zr", "Zr", "O", "O", "O", "O", "O", "O", "O", "O", "O", "O", "O", "O", "Zr", "Zr", "Zr", "Zr", "Zr", "Zr", "O", "O", "O", "O", "O", "O", "O", "O", "O", "O", "O", "O", "Zr", "Zr", "Zr", "Zr", "Zr", "Zr", "O", "O", "O", "O", "O", "O", "O", "O", "O", "O", "O", "O", "Zr", "Zr", "Zr", "Zr", "Zr", "Zr", "O", "O", "O", "O", "O", "O", "Mo", "Mo", "Mo", "Mo", "Mo", "Mo", "Mo", "Mo", "Mo", "Mo", "Mo", "Mo", "Mo", "Mo", "Mo", "Mo", "Mo", "Mo", "Mo", "Mo", "Mo", "Mo", "Mo", "Mo", "Mo", "Mo", "Mo", "Mo", "Mo", "Mo", "Mo", "Mo", "Mo", "Mo", "Mo", "Mo", "Mo", "Mo", "Mo", "Mo", "Mo", "Mo", "Mo", "Mo"], "positions_angstrom": [[-5.031, 1.287, 5.5], [-15.154, 1.287, 5.5], [-10.093, 1.287, 5.5], [-7.622, 4.002, 5.714], [-2.561, 4.002, 5.714], [-12.684, 4.002, 5.714], [-8.908, 2.564, 6.45], [-3.847, 2.564, 6.45], [-13.97, 2.564, 6.45], [-6.284, 0.098, 6.616], [-1.223, 0.098, 6.616], [-11.346, 0.098, 6.616], [-7.37, 1.661, 7.29], [-2.308, 1.661, 7.29], [-12.431, 1.661, 7.29], [-10.01, 3.856, 7.591], [-4.948, 3.856, 7.591], [-15.071, 3.856, 7.591], [-10.007, 1.322, 8.09], [-4.946, 1.322, 8.09], [-15.068, 1.322, 8.09], [-7.329, 4.3, 8.458], [-2.267, 4.3, 8.458], [-12.39, 4.3, 8.458], [-6.279, 2.582, 9.055], [-1.218, 2.582, 9.055], [-11.341, 2.582, 9.055], [-8.959, 0.035, 9.337], [-3.898, 0.035, 9.337], [-14.02, 0.035, 9.337], [-7.946, 1.831, 9.902], [-2.884, 1.831, 9.902], [-13.007, 1.831, 9.902], [-5.254, 3.814, 10.425], [-0.193, 3.814, 10.425], [-10.316, 3.814, 10.425], [-5.254, 1.271, 10.615], [-0.193, 1.271, 10.615], [-10.316, 1.271, 10.615], [-7.929, 4.341, 11.157], [-2.888, 4.36, 11.159], [-12.976, 4.336, 11.148], [-8.93, 2.54, 11.656], [-3.888, 2.532, 11.657], [-14.045, 2.564, 11.661], [-6.231, -0.006, 11.964], [-1.211, 0.041, 11.968], [-11.304, 0.012, 11.958], [-7.326, 1.721, 12.642], [-2.248, 1.798, 12.608], [-12.432, 1.727, 12.672], [-9.95, 3.832, 13.008], [-4.917, 3.783, 13.018], [-15.029, 3.895, 12.961], [-9.974, 1.296, 13.314], [-4.905, 1.25, 13.307], [-15.054, 1.354, 13.351], [-7.198, 4.292, 13.806], [-2.187, 4.341, 13.805], [-12.305, 4.311, 13.799], [-6.223, 2.524, 14.374], [-1.246, 2.618, 14.374], [-11.301, 2.606, 14.258], [-8.824, 0.056, 14.535], [-3.905, -0.06, 14.563], [-13.983, 0.058, 14.516], [-7.938, 1.808, 15.285], [-2.794, 1.564, 15.339], [-12.76, 1.575, 15.542], [-4.598, 3.334, 15.652], [-14.842, 3.537, 15.439], [-10.071, 3.832, 15.664], [-5.888, 3.828, 17.237], [-4.424, 1.481, 16.987], [-3.126, 4.035, 17.268], [-8.6, 3.116, 17.085], [-7.155, 0.923, 17.099], [-11.334, 2.616, 17.083], [-10.073, 0.298, 17.243], [-14.194, 2.259, 17.033], [-12.736, 5.172, 17.296], [-16.892, 1.643, 17.155], [-15.63, 4.509, 17.176], [-5.188, 5.07, 19.341], [-3.801, 2.724, 19.348], [-2.447, 0.414, 19.344], [-7.952, 4.581, 19.312], [-6.549, 2.276, 19.309], [-10.696, 4.086, 19.365], [-9.303, 1.799, 19.31], [-13.474, 3.622, 19.297], [-12.105, 1.326, 19.386], [-16.216, 3.157, 19.337], [-14.858, 0.86, 19.323], [-5.876, 3.642, 21.58], [-4.495, 1.331, 21.58], [-3.115, 4.104, 21.58], [-8.636, 3.18, 21.58], [-7.256, 0.869, 21.58], [-11.397, 2.718, 21.58], [-10.017, 0.407, 21.58], [-14.158, 2.256, 21.58], [-12.778, 5.029, 21.58], [-16.919, 1.793, 21.58], [-15.538, 4.567, 21.58], [-5.186, 5.029, 23.802], [-3.805, 2.718, 23.802], [-2.425, 0.407, 23.802], [-7.946, 4.567, 23.802], [-6.566, 2.256, 23.802], [-10.707, 4.104, 23.802], [-9.327, 1.793, 23.802], [-13.468, 3.642, 23.802], [-12.087, 1.331, 23.802], [-16.228, 3.18, 23.802], [-14.848, 0.869, 23.802]]}, "structure_relaxed_by_DFT": {"cell_angstrom": [[0.0, 5.084, 0.0], [-15.184, 0.0, 0.0], [0.0, 0.0, 29.302]], "elements": ["O", "O", "O", "O", "O", "O", "Zr", "Zr", "Zr", "Zr", "Zr", "Zr", "O", "O", "O", "O", "O", "O", "O", "O", "O", "O", "O", "O", "Zr", "Zr", "Zr", "Zr", "Zr", "Zr", "O", "O", "O", "O", "O", "O", "O", "O", "O", "O", "O", "O", "Zr", "Zr", "Zr", "Zr", "Zr", "Zr", "O", "O", "O", "O", "O", "O", "O", "O", "O", "O", "O", "O", "Zr", "Zr", "Zr", "Zr", "Zr", "Zr", "O", "O", "O", "O", "O", "O", "Mo", "Mo", "Mo", "Mo", "Mo", "Mo", "Mo", "Mo", "Mo", "Mo", "Mo", "Mo", "Mo", "Mo", "Mo", "Mo", "Mo", "Mo", "Mo", "Mo", "Mo", "Mo", "Mo", "Mo", "Mo", "Mo", "Mo", "Mo", "Mo", "Mo", "Mo", "Mo", "Mo", "Mo", "Mo", "Mo", "Mo", "Mo", "Mo", "Mo", "Mo", "Mo", "Mo", "Mo"], "positions_angstrom": [[-5.031, 1.287, 5.5], [-15.154, 1.287, 5.5], [-10.093, 1.287, 5.5], [-7.622, 4.002, 5.714], [-2.561, 4.002, 5.714], [-12.684, 4.002, 5.714], [-8.908, 2.564, 6.45], [-3.847, 2.564, 6.45], [-13.97, 2.564, 6.45], [-6.284, 0.098, 6.616], [-1.223, 0.098, 6.616], [-11.346, 0.098, 6.616], [-7.37, 1.661, 7.29], [-2.308, 1.661, 7.29], [-12.431, 1.661, 7.29], [-10.01, 3.856, 7.591], [-4.948, 3.856, 7.591], [-15.071, 3.856, 7.591], [-10.007, 1.322, 8.09], [-4.946, 1.322, 8.09], [-15.068, 1.322, 8.09], [-7.329, 4.3, 8.458], [-2.267, 4.3, 8.458], [-12.39, 4.3, 8.458], [-6.279, 2.582, 9.055], [-1.218, 2.582, 9.055], [-11.341, 2.582, 9.055], [-8.959, 0.035, 9.337], [-3.898, 0.035, 9.337], [-14.02, 0.035, 9.337], [-7.946, 1.831, 9.902], [-2.884, 1.831, 9.902], [-13.007, 1.831, 9.902], [-5.254, 3.814, 10.425], [-0.193, 3.814, 10.425], [-10.316, 3.814, 10.425], [-5.254, 1.271, 10.615], [-0.193, 1.271, 10.615], [-10.316, 1.271, 10.615], [-7.929, 4.349, 11.124], [-2.888, 4.362, 11.128], [-12.98, 4.345, 11.119], [-8.946, 2.551, 11.683], [-3.902, 2.543, 11.685], [-14.051, 2.567, 11.688], [-6.249, 0.009, 11.994], [-1.218, 0.042, 11.986], [-11.32, 0.02, 11.985], [-7.346, 1.728, 12.638], [-2.269, 1.793, 12.593], [-12.444, 1.733, 12.664], [-9.941, 3.851, 12.991], [-4.908, 3.815, 13.012], [-15.021, 3.901, 12.941], [-9.996, 1.315, 13.313], [-4.924, 1.279, 13.319], [-15.069, 1.358, 13.334], [-7.209, 4.297, 13.777], [-2.176, 4.344, 13.78], [-12.283, 4.33, 13.784], [-6.217, 2.572, 14.398], [-1.223, 2.633, 14.379], [-11.299, 2.617, 14.308], [-8.839, 0.084, 14.528], [-3.871, -0.022, 14.557], [-13.955, 0.093, 14.517], [-7.938, 1.811, 15.264], [-2.783, 1.582, 15.309], [-12.78, 1.577, 15.506], [-4.582, 3.342, 15.642], [-14.817, 3.556, 15.398], [-10.057, 3.847, 15.647], [-5.924, 3.832, 17.186], [-4.4, 1.512, 16.995], [-3.14, 4.048, 17.236], [-8.586, 3.15, 17.053], [-7.166, 0.947, 17.09], [-11.373, 2.688, 17.107], [-10.044, 0.327, 17.214], [-14.2, 2.27, 17.007], [-12.74, 5.137, 17.251], [-16.851, 1.637, 17.116], [-15.615, 4.5, 17.125], [-5.183, 5.063, 19.314], [-3.8, 2.73, 19.331], [-2.433, 0.433, 19.318], [-7.961, 4.604, 19.3], [-6.549, 2.29, 19.282], [-10.694, 4.109, 19.347], [-9.304, 1.831, 19.291], [-13.477, 3.633, 19.285], [-12.099, 1.341, 19.346], [-16.213, 3.171, 19.304], [-14.837, 0.863, 19.305], [-5.873, 3.662, 21.531], [-4.493, 1.351, 21.531], [-3.112, 4.124, 21.531], [-8.634, 3.199, 21.531], [-7.254, 0.888, 21.531], [-11.395, 2.737, 21.531], [-10.014, 0.426, 21.531], [-14.155, 2.275, 21.531], [-12.775, 5.048, 21.531], [-16.916, 1.813, 21.531], [-15.536, 4.586, 21.531], [-5.183, 5.048, 23.754], [-3.803, 2.737, 23.754], [-2.422, 0.426, 23.754], [-7.944, 4.586, 23.754], [-6.563, 2.275, 23.754], [-10.704, 4.124, 23.754], [-9.324, 1.813, 23.754], [-13.465, 3.662, 23.754], [-12.085, 1.35, 23.754], [-16.226, 3.199, 23.754], [-14.846, 0.888, 23.754]]}, "run_times": ["search of a film's placings with PET-MAD (116 atoms): 63 s on 16 vCPUs (AMD EPYC).", "r²SCAN+rVV10 relaxation of a slab, 5 runs (44 to 116 atoms): 50 to 339 s each on 16 vCPUs (AMD EPYC, Intel Xeon).", "r²SCAN+rVV10 levels of a slab (116 atoms): 55 s on 16 vCPUs (AMD EPYC)."]}